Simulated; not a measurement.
{"formula": "CrCoAl5", "space_group": "P4/mmm", "property": "magnetocrystalline anisotropy and orbital moments", "method": {"name": "r²SCAN with spin–orbit coupling, in the projected form, by second variation, summed by tetrahedra", "program": "dft", "known_error": "On 20 ferromagnetic metals in our tests, given their measured structures and orders, it had the measured easy direction for 16 and the anisotropy constant within a factor of two for 10, but another order can reverse its sign. r²SCAN has no unique form for spins that can tilt. On 60 random magnets with small cells, in the DFT code but with smearing, older PAW data and coarser k-meshes, the spin–orbit part in its multicollinear form, which we trust less, differed from the projected form's by a median of 21%, and had the other sign for 6. In the projected form, second variation came within 10% of self-consistent runs for 56 of the 58 of those that had both."}, "notes": ["The anisotropy is for 0 K, and includes the dipolar energy. We haven't tested the orbital moments against measurements.", "An element's sites are numbered as they come in the structure.", "The remaining notes are on the crystal's structure and ground state.", "r²SCAN puts the magnetic metals Cr, Fe and Co too low in energy beside many of their compounds, so one that has been made can seem unstable, most of all where that element is among its competing phases.", "r²SCAN can give a metal moments that are too large, or that the real one lacks, and can choose the wrong order."], "values": {"anisotropy_constant_MJ_per_m3": -0.1, "anisotropy_energy_meV_per_magnetic_atom": -0.067, "easy_plane_at_right_angles_to": "c", "direction_is_clear_of_the_k_point_error": true, "field_that_turns_it_out_of_the_plane_T": 0.69, "spin_magnetisation_T": 0.38, "orbital_moments_μB": {"spins along c": {"Cr": -0.004, "Co": 0.017}, "spins along a": {"Cr": -0.008, "Co": 0.016}}}, "structure": {"cell": {"a": 4.046, "c": 6.332}, "sites": [["Cr", "1a", 0, 0, 0], ["Co", "1b", 0, 0, 0.5], ["Al", "1c", 0.5, 0.5, 0], ["Al", "4i", 0, 0.5, 0.2946]], "relaxed_in": "r²SCAN", "starting_structure": "a calculated one from the Alexandria database"}, "ground_state": {"method": "r²SCAN", "program": "dft", "energy_above_hull_meV_per_atom": 53, "magnetic_order": "ferromagnetic"}, "notes_on_the_results": {"notes": ["Spin–orbit coupling is added to the collinear state by second variation. In r²SCAN the spin moments within atomic spheres are Cr 3.16, Co 0.35, Al1 −0.05, Al2 −0.04 μB. The magnetic atoms are taken to be those of Cr.", "The spins lie in the plane at right angles to c. Along c they cost 0.067 meV per magnetic atom more, so K = −0.104 MJ/m³, to within about 0.009 from the k-points and how they are summed.", "In meV per magnetic atom, the energy along a less that along c is made of −0.051 from spin–orbit coupling in second variation with smearing, −0.001 from removing the smearing and −0.015 from the dipolar fields between the atoms (without a sample's shape). Half the change in each element's spin–orbit energy is Cr −0.066, Co +0.014, Al +0.000. That splits what two elements cause together equally between them, and would add up to the first part if second order were exact.", "Orbital moments are means over a site's atoms, projected on orthogonalised (Löwdin) atomic orbitals, in second variation, and positive where parallel to the atom's spin.", "As a magnet it has no easy axis, and so no magnetic hardness.", "The dipolar part is summed over the spin density of the run without spin–orbit coupling. It leaves out each atom's field on itself, taking an atom to be all the points that lie nearest to it. With touching spheres as the atoms, it would be −0.017 meV per magnetic atom, in place of −0.015.", "In its projected form, r²SCAN sees the spin density only along the direction that is being tested, so a tilt of the spins away from that direction has no exchange field.", "The finest k-mesh has 3,456 points. The directions' energies are summed on it by tetrahedra, which have no smearing but converge more slowly with the k-mesh. The density, the spin and orbital moments and the elements' shares have a Gaussian smearing of 0.1 eV. The PAW data and the cutoff, of 561 eV, are the defaults of the DFT code."]}, "run_times": {"this_property": ["r²SCAN single point (7 atoms, 432 k-points, spin-polarised): 13 s on 4 vCPUs (Intel Xeon).", "NumPy and SciPy, dipolar sum over the spin density: 3 s on 4 vCPUs (Intel Xeon).", "r²SCAN single point with force-theorem magnetic anisotropy, continued from the converged state (7 atoms, 432 k-points, 3,456-point k-mesh for the non-self-consistent bands, spin-polarised): 74 s on 4 vCPUs (Intel Xeon).", "Together these used 6.0 vCPU-minutes."]}}